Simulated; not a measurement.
{"formula": "BaSr3Au3", "space_group": "Cmcm", "property": "Mössbauer parameters", "of": {"nucleus": "197Au"}, "method": {"name": "r²SCAN", "program": "dft", "known_error": "Those of linear gold(I) were 11 to 38% too small, and those of square-planar gold(III) up to 1.9 mm/s off, most of all where the measured one is near zero."}, "notes": ["Spin–orbit coupling is left out, which can move the gradients at and beside Au. In our tests it moved some heavy elements' by next to nothing, and Bi's in Bi₂Se₃ by over half.", "The line was fitted to shifts from −1.47 to +2.45 mm/s, so one outside that range may be further off."], "structure": {"cell": {"a": 12.882, "b": 12.805, "c": 6.353}, "sites": [["Ba", "4c", 0, 0.1289, 0.25], ["Sr", "4c", 0, 0.618, 0.25], ["Sr", "8g", 0.2437, 0.3705, 0.25], ["Au", "4c", 0, 0.376, 0.25], ["Au", "8g", 0.2488, 0.6197, 0.25]], "relaxed_in": "r²SCAN", "starting_structure": "a calculated one from the Alexandria database"}, "values": {"sites": {"Au1": {"isomer_shift_mm_per_s": null, "quadrupole_splitting_mm_per_s": 1.15, "Vzz_1e21_V_per_m2": 10.9, "asymmetry": 0.05, "Vzz_axis": "along b (along its bonds to Ba and Sr)"}, "Au2": {"isomer_shift_mm_per_s": null, "quadrupole_splitting_mm_per_s": 0.6, "Vzz_1e21_V_per_m2": 5.66, "asymmetry": 0.08, "Vzz_axis": "along its bonds to Ba and Sr"}}}, "ground_state": {"method": "r²SCAN", "program": "dft", "energy_above_hull_meV_per_atom": 74, "magnetic_order": "none"}, "notes_on_the_results": {"notes": ["The parameters are for atoms at rest. Velocities are for the γ ray of 77.3 keV. The splitting has the sign of eQVzz, for the ground level's tabulated quadrupole moment Q of +547 mb (Stone, IAEA, INDC(NDS)-0833, 2021). A site's number counts its element's sites in the structure's order.", "At Au1 the isomer shift comes out as +8.70 mm/s.", "At Au2 the isomer shift comes out as +8.46 mm/s.", "By Löwdin's projections in the DFT code, Au1's d orbitals hold 9.71 electrons, and dxy + dx²−y² − (dxz + dyz)/2 − dz² is +0.01, with z along the axis of Vzz; Au2's d orbitals hold 9.72 electrons, and dxy + dx²−y² − (dxz + dyz)/2 − dz² is +0.01, with z along the axis of Vzz. These counts move charge from anions to cations, so they compare only between sites with like neighbours, and to about 0.03 electron. A positive imbalance makes Vzz more positive, but uneven p orbitals, which aren't counted, often outweigh it.", "The isomer shift is against a source in Pt, from the density at the nucleus by a straight line that is fitted to the measured shifts of 12 sites. It misses those by nearly a fifth of their range, so the shift isn't given as a value."]}, "run_times": {"this_property": ["r²SCAN single point with electric field gradients (14 atoms, 350 k-points): 91 s on 4 vCPUs (Intel Xeon).", "r²SCAN single point with electric field gradients on a coarser k-mesh as a check (14 atoms, 160 k-points): 81 s on 4 vCPUs (Intel Xeon).", "r²SCAN single point (14 atoms, 160 k-points): 41 s on 16 vCPUs (Intel Xeon).", "Together these used 22 vCPU-minutes."]}}